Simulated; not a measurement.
{"formula": "Si3CCl8", "space_group": "P-1", "property": "relaxed structure and formation energy", "method": {"name": "r²SCAN+rVV10", "program": "dft", "known_error": "On crystals of molecules or chains in our tests, it missed measured formation enthalpies by 0.07 eV per atom and volumes by 3% on average. Its competing phases and elements may have used any of our builds. Put on one zero, their energies agreed within 0.13 meV per atom in nine of ten, but about one magnetic run in fifty ended in another state."}, "notes": ["A learned potential took the relaxation's first steps, and DFT finished it. No distortion of lower symmetry was looked for, except any that an order of spins or orbitals brings, so the crystal may be unstable against one.", "The hull is built from a list of measured and predicted phases of these elements, in the same method. Most of those were relaxed by a learned potential and then loosely by DFT, which in a few left the potential's cell as it was.", "The cohesive energy is relative to free atoms, and not to free molecules.", "A label such as Si1 counts that element's sites, in the structure's order.", "The formation energy is relative to diamond Si, graphite and Cl₂ molecules.", "Our list of phases has no other structure of this formula, so none was compared.", "In a crystal of molecules, the gap in r²SCAN+rVV10 was typically 35 to 45% narrower than by G₀W₀ in our tests."], "values": {"formation_energy_eV_per_atom": -1.245, "energy_above_hull_meV_per_atom": 59, "cohesive_energy_eV_per_atom": 3.97, "band_gap_eV": 4.96, "gap_is_direct": false, "least_direct_gap_eV": 5.03, "density_g_per_cm3": 2.18, "volume_Å3_per_atom": 24.16, "magnetic_order": "none", "dimensions_of_bonding": 0, "is_polar": false, "nearest_neighbours_Å": {"Si–C": 1.91, "Si–Cl": 2.02}, "neighbours": {"Si1 and Si3": "1 C at 1.91 Å and 3 Cl at 2.02 to 2.03 Å [SiCCl₃ tetrahedron, angles 104 to 115°]", "Si2": "2 C at 1.92 Å and 2 Cl at 2.02 and 2.03 Å [SiC₂Cl₂ tetrahedron, angles 95 to 117°]", "C": "4 Si (2 at 1.91 and 2 at 1.92 Å)", "Cl1, Cl2, Cl3, Cl4, Cl5, Cl6, Cl7 and Cl8": "1 Si at 2.02 to 2.03 Å"}, "shortest_distances_of_other_pairs_Å": {"Si–Si": 2.6}, "lowest_mixture_of_other_formulas": [{"formula": "SiCl4", "space_group": "P2_1/c", "share_of_atoms": 0.833, "formation_energy_eV_per_atom": -1.5, "structure_is_from": "the Materials Project"}, {"formula": "SiC", "space_group": "P6_3mc", "share_of_atoms": 0.167, "formation_energy_eV_per_atom": -0.324, "structure_is_from": "the Materials Project"}], "energy_above_that_mixture_meV_per_atom": 59}, "structure": {"cell": {"a": 8.43, "b": 8.869, "c": 9.011, "alpha": 95.1, "beta": 115.94, "gamma": 102.05}, "sites": [["Si", "2i", 0.017, 0.2145, 0.282], ["Si", "2i", 0.1105, 0.9302, 0.1021], ["Si", "2i", 0.3076, 0.2946, 0.1609], ["C", "2i", 0.0901, 0.1419, 0.122], ["Cl", "2i", 0.0932, 0.8141, 0.2803], ["Cl", "2i", 0.0999, 0.6062, 0.7779], ["Cl", "2i", 0.168, 0.9528, 0.6924], ["Cl", "2i", 0.2355, 0.2924, 0.5163], ["Cl", "2i", 0.2855, 0.5168, 0.1999], ["Cl", "2i", 0.3524, 0.9194, 0.1099], ["Cl", "2i", 0.3716, 0.2846, 0.9686], ["Cl", "2i", 0.4702, 0.7246, 0.6332]], "relaxed_in": "r²SCAN+rVV10", "before_relaxation": {"source": "a calculated one from the Materials Project", "space_group": "P-1", "cell": {"a": 9.04, "b": 9.491, "c": 9.636, "alpha": 96.9, "beta": 115.66, "gamma": 102.13}, "sites": [["Si", "2i", 0.0203, 0.208, 0.2722], ["Si", "2i", 0.1022, 0.9342, 0.0949], ["Si", "2i", 0.2946, 0.2806, 0.1586], ["C", "2i", 0.0872, 0.1356, 0.1188], ["Cl", "2i", 0.0838, 0.826, 0.2597], ["Cl", "2i", 0.0853, 0.6226, 0.7823], ["Cl", "2i", 0.1559, 0.9461, 0.7034], ["Cl", "2i", 0.2262, 0.2846, 0.4943], ["Cl", "2i", 0.2778, 0.492, 0.1969], ["Cl", "2i", 0.3293, 0.9221, 0.1037], ["Cl", "2i", 0.3559, 0.2648, 0.9781], ["Cl", "2i", 0.4964, 0.7321, 0.6469]]}}, "notes_on_the_results": {"notes": ["Through their 1 C and 3 Cl, Si1 and Si3 each share corners with 3 Si (Si–C–Si 107 to 120°). Through its 2 C and 2 Cl, Si2 shares an edge with 1 Si, and corners with 4 Si (Si–C–Si 113 to 120°).", "The strongest bonds, judged by their lengths, form separate Si₆C₂Cl₁₆ groups, and the shortest contact between those is Cl–Cl at 3.49 Å.", "No moments survive from a start with parallel spins.", "The band gap is indirect, from the zone-boundary point k = (0.5, 0, 0) to the zone-boundary point k = (0, 0, 0.5). The least direct gap lies at the zone-boundary point k = (0, 0.5, −0.5). Here k is in the reciprocal axes of the conventional cell."]}, "run_times": {"relaxation_and_ground_state": ["The learned potential PET-MAD, first guess at the structure, which DFT may not use (24 atoms): 17 s on 4 vCPUs (AMD EPYC).", "r²SCAN+rVV10 single point (24 atoms, 18 k-points, spin-polarised): 7 s on 16 vCPUs (AMD EPYC).", "r²SCAN+rVV10 relaxation, 2 runs (24 atoms): 12 s (18 k-points, 7 steps) and 23 s (80 k-points, 2 steps) on 16 vCPUs (AMD EPYC).", "r²SCAN+rVV10 single point with band energies, 3 runs (24 atoms, 3×3×3 k-mesh): from 8 s (bands at 15 k-points) to 22 s (bands at 97 k-points) on 16 vCPUs, summing to 47 s.", "Together these used 25 vCPU-minutes."]}}